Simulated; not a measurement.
{"formula": "Y3Ru3Zn", "space_group": "Cmcm", "property": "Mössbauer parameters", "of": {"nucleus": "99Ru"}, "method": {"name": "r²SCAN", "program": "dft", "known_error": "In our tests its isomer shifts missed 11 measured ones by 0.06 mm/s on average, of a range of 1.9."}, "notes": ["The parameters are for atoms at rest. Velocities are for the γ ray of 89.4 keV. The coupling is eQVzz, for the excited level's tabulated quadrupole moment Q of +231 mb (Stone, IAEA, INDC(NDS)-0833, 2021). A site's number counts its element's sites in the structure's order.", "The isomer shift is against Ru metal, from the density at the nucleus by a straight line that is fitted to the measured shifts of 11 sites. Four of those are complex ions, which we calculated in salts of our own choice. We haven't compared this nucleus's calculated couplings with measured ones.", "Where the asymmetry is near 1, the signs and Vzz's axis say little."], "values": {"sites": {"Ru1": {"isomer_shift_mm_per_s": 0.36, "quadrupole_coupling_mm_per_s": -0.64, "Vzz_1e21_V_per_m2": -8.2, "asymmetry": 0.91, "Vzz_axis": "along b"}, "Ru2": {"isomer_shift_mm_per_s": 0.1, "quadrupole_coupling_mm_per_s": 0.49, "Vzz_1e21_V_per_m2": 6.37, "asymmetry": 0.59, "Vzz_axis": "at 89° to its shortest bond (to Ru)"}}, "mean_isomer_shift_mm_per_s": 0.19}, "structure": {"cell": {"a": 4.342, "b": 10.157, "c": 13.102}, "sites": [["Y", "4c", 0, 0.0008, 0.25], ["Y", "8f", 0, 0.2904, 0.1046], ["Ru", "4c", 0, 0.7022, 0.25], ["Ru", "8f", 0, 0.4215, 0.5913], ["Zn", "4a", 0, 0, 0]], "relaxed_in": "r²SCAN", "starting_structure": "a calculated one from the Alexandria database"}, "ground_state": {"method": "r²SCAN", "program": "dft", "energy_above_hull_meV_per_atom": 15, "magnetic_order": "none"}, "notes_on_the_results": {"notes": ["By Löwdin's projections, Ru1's d orbitals hold 7.45 electrons, and dxy + dx²−y² − (dxz + dyz)/2 − dz² is −0.21, with z along the axis of Vzz; Ru2's d orbitals hold 7.60 electrons, and dxy + dx²−y² − (dxz + dyz)/2 − dz² is −0.28, with z along the axis of Vzz. These counts move charge from anions to cations, so they compare only between sites with like neighbours, and to about 0.03 electron. A positive imbalance makes Vzz more positive, but uneven p orbitals, which aren't counted, often outweigh it."]}, "run_times": {"this_property": ["r²SCAN single point with electric field gradients, 2 runs (14 atoms): 20 s (324 k-points) and 29 s (768 k-points) on 16 vCPUs (AMD EPYC).", "r²SCAN single point (14 atoms, 324 k-points): 19 s on 16 vCPUs (AMD EPYC).", "Together these used 18 vCPU-minutes."]}}